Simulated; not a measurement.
{"formula": "Pd8Au2Te", "space_group": "Immm", "property": "plasma frequency and Fermi velocity", "method": {"name": "r²SCAN", "program": "The DFT code and BoltzTraP2 26.3.1", "known_error": "In our tests on 28 metals, its plasma frequencies missed the measured ones by 13% in the median and were mostly too high, most of all in the magnets Fe and FeSn, at 1.7 and 2.6 times the measured."}, "notes": ["BoltzTraP2 interpolated the bands from 484 irreducible k-points. The sums over the Fermi surface are at 300 K, without spin–orbit coupling. The plasma frequency is Drude's, unscreened. All electrons are taken to have one mean free path λ, which isn't calculated. Correlations that make electrons heavier are left out."], "structure": {"cell": {"a": 4.665, "b": 5.707, "c": 13.844}, "sites": [["Pd", "4g", 0, 0.2515, 0], ["Pd", "4i", 0, 0, 0.178], ["Pd", "8l", 0, 0.2458, 0.3483], ["Au", "4j", 0.5, 0, 0.3256], ["Te", "2b", 0, 0.5, 0.5]], "relaxed_in": "r²SCAN", "starting_structure": "a calculated one from the Alexandria database"}, "values": {"plasma_frequency_eV": 3.96, "rms_fermi_velocity_1e5_m_per_s": 4.7, "resistivity_times_mean_free_path_1e-16_ohm_m2": 16.1, "lowest_plasma_frequency_eV": 3.46, "highest_plasma_frequency_eV": 4.27, "resistivity_times_mean_free_path_along_best_axis_1e-16_ohm_m2": 15.3, "resistivity_times_mean_free_path_along_worst_axis_1e-16_ohm_m2": 18.0}, "ground_state": {"method": "r²SCAN", "program": "dft", "energy_above_hull_meV_per_atom": 44, "magnetic_order": "none"}, "notes_on_the_results": {"notes": ["The plasma frequency is 4.27 eV along c, 4.10 along b and 3.46 along a, with a root mean square of 3.96. On their own k-mesh, these sums have 0.45 states per eV and atom at the Fermi level.", "The resistivity times λ is 15.3 × 10⁻¹⁶ Ω m² along b, 15.4 along c and 18.0 along a, with a harmonic mean of 16.1.", "The remaining notes are on the crystal's structure and ground state.", "Another structure of this formula, one from Alexandria in space group C2/m, lies 38 meV per atom below the crystal."]}, "run_times": {"this_property": ["r²SCAN single point with band energies, 5 runs (11 atoms, 240 k-points): from 17 s (bands at 77 k-points) to 52 s (bands at 320 k-points) on 16 vCPUs (Intel Xeon), summing to 2.4 min.", "BoltzTraP2, band interpolation and Boltzmann transport, 3 runs (11 atoms, 9 bands): from 6 s (77 irreducible k-points) to 8 s (484 irreducible k-points) on 4 vCPUs (AMD EPYC), summing to 21 s.", "Together these used 39 vCPU-minutes."]}}